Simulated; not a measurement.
{"formula": "In2TeS5", "space_group": "P1", "property": "large polarons", "method": {"name": "r²SCAN+rVV10, by Fröhlich's model and Feynman's solution of it, from the band masses, the Born charges and the vibrations at Γ, with the response to a field in r²SCAN", "program": "dft", "known_error": "In our tests on six simple semiconductors and halides, the electrons' coupling lay within 20% of the value that follows from measurements in five (listed by Devreese, arXiv:cond-mat/0004497) and was half of it in CuCl (whose measured phonon we took from memory), and holes, edges of d or f bands and compounds of Pb, Bi or Po weren't tested."}, "notes": ["Spin–orbit coupling is left out. Where an edge is made of the levels of In or Te, other than s levels, it can change that carrier's mass severalfold, and the other values change with the mass.", "Masses are in electron masses, at the polar phonons' energy from each band edge, and α is the Fröhlich coupling. The model leaves out short-range forces, which can trap a carrier whatever its α.", "Here k is in the reciprocal vectors of the cell that is given.", "The remaining notes are on the crystal's structure and ground state.", "The gap in r²SCAN+rVV10 is typically 20 to 30% too narrow, by our tests."], "values": {"electron_frohlich_coupling": 2.45, "electron_polaron_binding_meV": 59, "electron_polaron_mass_m_e": 1.6, "hole_frohlich_coupling": null, "hole_polaron_binding_meV": null, "hole_polaron_mass_m_e": null, "mean_longitudinal_polar_phonon_meV": 24}, "structure": {"cell": {"a": 6.708, "b": 6.809, "c": 6.78, "alpha": 112.81, "beta": 98.18, "gamma": 120.93}, "sites": [["In", "1a", 0, 0, 0], ["In", "1a", 0.2799, 0.6276, 0.8817], ["Te", "1a", 0.0025, 0.5732, 0.2922], ["S", "1a", 0.2342, 0.4301, 0.4095], ["S", "1a", 0.239, 0.9212, 0.7754], ["S", "1a", 0.3258, 0.9517, 0.2963], ["S", "1a", 0.6328, 0.6148, 0.9713], ["S", "1a", 0.8805, 0.2384, 0.8499]], "relaxed_in": "r²SCAN+rVV10", "starting_structure": "a calculated one from the Alexandria database"}, "ground_state": {"method": "r²SCAN+rVV10", "program": "dft", "energy_above_hull_meV_per_atom": 114, "magnetic_order": "none"}, "notes_on_the_results": {"notes": ["ε∞ is 6.27 and ε₀ is 16.7, and 1/ε∞ − 1/ε₀, as a mean over directions, is 0.0916. The longitudinal polar modes that screen most lie between 7 and 46 meV. One mean stands for them only roughly.", "Electrons, at the zone-boundary point k = (0.5, 0, 0): the conductivity mass is 0.87, and α uses ⟨√m⟩² = 1.1. Summed over the polar modes, α is 2.45, and with a mean phonon of 23 meV the length √(ħ/2mω) is 12.1 Å. The polaron is bound by 59.4 meV, and its mass is 1.6. With the band's anisotropy, the coupling adds to the polaron's mass, to first order, as α = 3.06 would in a round band. By direction and band, the masses run from about 0.52 to 5.7 or more, so one mass stands for them only roughly. Another valley at a point near k = (0.21, 0.31, −0.31), 0.11 eV further from the gap, is left out.", "Holes, at a point near k = (0.17, −0.21, 0.28): the conductivity mass is 2.8, and α uses ⟨√m⟩² = 3.2. Summed over the polar modes, α is 4.16, and with a mean phonon of 24 meV the length √(ħ/2mω) is 7.0 Å. The polaron is bound by 106 meV, and its mass is 7.8. The band is no ellipsoid, and by a rough estimate its warping could change the polaron's mass by over a fifth. None of these numbers for the holes counts as a value, since in r²SCAN+rVV10 another valley at the zone-boundary point k = (0, 0.5, −0.5), or a flat stretch of the band, lies within 0.05 eV of their edge, and the model leaves that out.", "Each band within 0.12 eV of an edge is calculated out to 0.4 Å⁻¹ from it, and interpolated smoothly between the calculated directions. The conductivity mass is from the carriers' mean squared speed in those bands, by Boltzmann's weights. Their kT is set to two fifths of the phonons' energy, so that a parabolic band's current would be carried at that energy.", "For the coupling and the range of masses, a band is taken as a parabola in each direction, which understates α and the polaron's mass where it flattens further out. Where it doesn't reach the phonons' energy, the parabola is fitted where it comes nearest to that, and is rough. In the coupling, a split-off band counts by its Boltzmann factor at 300 K, or is left out if it's over 0.04 eV away and flat in some direction. A polaron's mass is the conductivity mass times the factor that Feynman's whole solution gives for the ellipsoid that best fits its band."]}, "run_times": {"this_property": ["r²SCAN+rVV10 finite-difference Γ-point phonons with their ground state (8 atoms, 80 k-points): 3.5 min on 16 vCPUs (AMD EPYC).", "r²SCAN DFPT permittivity and Born charges with their ground state (8 atoms, 80 k-points, further k-points of its own for the field's response): 38 s on 16 vCPUs (AMD EPYC).", "r²SCAN+rVV10 single point with band energies, 2 runs (8 atoms, 48 k-points): 13 s (bands at 189 k-points) and 25 s (bands at 393 k-points) on 16 vCPUs (AMD EPYC).", "r²SCAN+rVV10 single point with band energies, 7 runs (8 atoms, 48 k-points): from 13 s (bands at 15 k-points) to 22 s (bands at 22 k-points) on 4 vCPUs (AMD EPYC), summing to 1.9 min.", "Together these used 83 vCPU-minutes."]}}